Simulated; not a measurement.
{"material": "amorphous SiO₂/largely crystalline HfO₂ with an oxide layer of 75% Sm and 25% Zr", "family": "dipole layers between amorphous silica and largely crystalline hafnia", "design": {"dopant": "Zr", "codopant": "Sm", "share": 75}, "added_cations_1e14_per_cm2": {"Sm": 5.44, "Zr": 1.81}, "method": "Learned potentials made this structure. NEP89 quenched the two films, and PET-MAD relaxed them, and then, with every mass set to 25 u, melted the middle of the stack at 5000 K, held it at 3200 K for 4.5 ps, cooled it to 1400 K in 9 ps and then to 100 K, and relaxed it. r²SCAN in our DFT code at 500 eV (PAW, Γ point, dipole correction) then relaxed it for up to 12 steps, towards 0.12 eV/Å. Atoms tagged 0 stayed where the potentials put them, and those tagged 2 moved as one body. The undoped stacks' and crystalline oxides' values were calculated beforehand in our DFT code, with the same PAW files. A threshold shift is the vacuum step of a blank, which is the same stack with a layer of HfO₂, less this stack's. The learned potential is poor for open 4f shells, so it melted Y in place of Sm, and only the DFT relaxation tells the two apart. There Sm is trivalent, with its 4f electrons held in the core, so their levels are left out of the gap.", "check_against_measurements": "This method missed its check: for six elements, differences between mean shifts were 0.32 V off, where 0.25 was allowed and predicting no change gives 0.44. That supports a large change's direction, and not its size. The other quantities are unchecked. No measured shift was compared for Sm. No measured shift was compared for Zr.", "limits": "There is no silicon channel, gate metal or fixed charge, and the layer was put at the interface by hand. The potentials have no explicit long-range electrostatics. PET-MAD's energies favour large dipoles more than r²SCAN's do, so it probably exaggerates differences between layers. The slab's free faces can set its gap. The melt's height is fixed by an assumed volume for each oxide, which the added thickness mostly repeats.", "note": "This is one small glass. Its step scatters from glass to glass by 0.6 to 1.2 V, depending on the layer, so only the mean of many is a prediction. A state's shares are as our DFT code divides it among the atoms, and another division would give other shares.", "caution": "Some of these results are doubtful; see the notes after them.", "zero_of_the_shifts": "The blank only adds HfO₂ to HfO₂, which should shift nothing, yet its vacuum step lies 0.26 ± 0.05 V from that of the stack with no layer, for an unknown cause. So the zero of these shifts is unsure by about that much, and those from the blank were mostly more negative than the measured ones.", "threshold_shift_of_all_cells_V": {"mean": -0.406, "standard_error": 0.067, "cells": 128, "mean_from_the_stack_with_no_layer": -0.142}, "r2SCAN": {"vacuum_step_hafnia_less_silica_eV": -1.026, "slab_gap_eV": 4.238, "highest_filled_state_shares": {"O": 0.94, "Si": 0.0, "Hf": 0.03, "Zr": 0.0, "Sm": 0.02}, "lowest_empty_state_shares": {"O": 0.44, "Si": 0.0, "Hf": 0.47, "Zr": 0.01, "Sm": 0.08}, "threshold_shift_V": -0.901, "largest_force_left_eV_per_angstrom": 0.09, "dopants": {"Sm": {"effective_coordination_number": 5.65, "oxygen_bond_angstrom": 2.324, "share_of_its_oxygens_on_Si": 0.35, "share_of_its_oxygens_on_Hf": 0.68}, "Zr": {"effective_coordination_number": 6.45, "oxygen_bond_angstrom": 2.145, "share_of_its_oxygens_on_Si": 0.29, "share_of_its_oxygens_on_Hf": 0.86}}, "Si_O_Si_bridges": 41, "oxygens_on_one_Si": 14, "O_O_bonds": 0}, "structure_from_the_learned_potentials": {"cell_angstrom": [10.5, 10.5, 29.0], "elements": "O O O O Si O O Si Si Si O O Si O O O O Si Si O O O O O Si Si O Si O O O O O Si Si Si O Si Si Si Si O O O O O O Si O O O O O O O O O O Si Si Si O O Si O O Si O O O Si O O O O O Hf O O Hf O O O O Hf O O O O O O O Hf O Hf O Hf O O Hf O O Hf Hf Hf Hf O Hf Hf O O Hf O O Hf O O O O O O Hf Hf O Hf O O O O O Hf Hf Hf O O Hf O Hf O O Hf O O O O Zr O Sm O O O O Zr Sm Sm Sm O O O O Sm O O Sm O", "tags": "101101000001100010010001011001010111111110001101100101011110111010010001211112222122122111112211122211121112211212122121211121121212222212211222111111111111111111111", "positions_angstrom": [[8.893, 4.867, 12.32], [8.428, 9.501, 7.316], [1.179, 2.215, 9.527], [9.1, 2.957, 14.162], [6.46, 1.243, 5.84], [8.107, 7.636, 12.385], [7.334, 5.438, 5.557], [0.918, 10.482, 6.354], [5.293, 10.36, 8.084], [8.407, 6.592, 6.015], [3.147, 2.494, 5.923], [5.846, 7.137, 11.166], [7.08, 8.13, 11.22], [2.041, 4.934, 5.893], [6.105, 4.55, 7.806], [6.341, 0.931, 7.432], [5.335, 10.382, 9.68], [0.314, 2.493, 8.166], [7.405, 8.448, 8.012], [1.719, 10.02, 9.953], [0.814, 1.424, 7.076], [8.409, 8.034, 5.184], [5.873, 8.886, 7.623], [4.583, 5.338, 9.874], [0.693, 5.272, 6.761], [6.254, 0.336, 10.916], [5.592, 1.512, 11.865], [3.574, 0.929, 5.968], [9.287, 2.164, 8.56], [5.18, 2.85, 9.757], [3.861, 0.274, 7.444], [1.095, 7.167, 16.846], [2.281, 0.068, 5.456], [0.447, 9.438, 9.144], [8.247, 7.843, 14.01], [9.935, 4.198, 11.273], [1.495, 6.248, 13.6], [0.711, 6.456, 9.582], [9.044, 1.422, 9.948], [5.036, 5.753, 11.386], [2.168, 8.368, 16.542], [7.872, 6.982, 7.507], [10.147, 10.115, 5.405], [5.003, 0.852, 5.17], [6.569, 9.571, 11.829], [10.49, 7.932, 9.513], [0.218, 3.897, 7.425], [4.394, 2.365, 11.103], [3.397, 1.266, 10.517], [9.927, 5.966, 5.99], [1.153, 6.205, 7.988], [3.782, 6.074, 12.364], [7.592, 0.254, 5.179], [8.605, 9.312, 14.453], [3.555, 4.084, 7.933], [7.553, 1.047, 10.332], [1.754, 6.599, 10.818], [5.952, 4.59, 11.975], [1.822, 1.032, 10.522], [6.264, 4.364, 6.175], [2.357, 6.907, 12.354], [9.818, 10.495, 9.764], [9.114, 6.568, 14.651], [4.898, 4.13, 8.847], [1.297, 1.269, 12.03], [6.743, 2.852, 5.725], [3.355, 4.049, 6.308], [10.242, 5.167, 9.996], [0.94, 9.397, 7.558], [4.732, 4.597, 5.619], [8.635, 9.6, 5.707], [7.563, 8.418, 9.666], [4.678, 9.475, 22.015], [1.335, 3.874, 14.803], [5.989, 6.057, 17.504], [2.677, 8.449, 12.66], [4.835, 2.017, 15.482], [7.447, 0.729, 23.775], [2.149, 9.473, 21.809], [0.907, 2.475, 23.397], [7.447, 7.731, 23.786], [6.006, 7.554, 19.788], [7.447, 4.224, 23.781], [5.004, 4.229, 23.823], [2.212, 2.589, 19.578], [5.004, 7.723, 23.826], [4.682, 2.477, 22.01], [9.241, 4.428, 16.231], [2.881, 0.699, 20.117], [6.082, 0.744, 19.682], [8.338, 2.568, 18.156], [0.472, 9.866, 18.653], [6.152, 2.476, 23.404], [9.926, 9.475, 22.018], [7.968, 2.742, 15.91], [8.559, 6.103, 18.042], [7.084, 2.421, 19.745], [5.005, 0.728, 23.826], [7.398, 5.984, 21.826], [6.151, 9.475, 23.407], [3.41, 5.852, 17.991], [5.88, 9.122, 17.803], [2.086, 9.358, 19.707], [0.902, 5.976, 23.4], [9.543, 0.759, 18.233], [2.294, 5.977, 19.738], [6.042, 2.714, 17.037], [3.564, 7.726, 22.294], [6.146, 5.976, 23.407], [1.067, 4.495, 19.429], [8.682, 0.914, 16.359], [8.811, 7.727, 22.308], [3.203, 1.528, 14.306], [7.397, 9.477, 21.822], [2.018, 2.72, 13.214], [4.681, 5.978, 22.007], [10.259, 4.229, 23.828], [3.42, 2.654, 18.047], [2.2, 7.729, 23.773], [3.445, 4.237, 20.204], [9.927, 5.979, 22.014], [4.692, 4.141, 17.841], [4.711, 7.617, 18.215], [8.63, 0.749, 20.083], [3.567, 4.227, 22.292], [6.918, 7.577, 15.05], [1.69, 9.609, 15.683], [2.154, 2.478, 21.809], [4.119, 4.069, 15.832], [2.2, 4.223, 23.766], [7.562, 5.927, 16.084], [3.569, 0.726, 22.292], [8.815, 4.228, 22.306], [10.26, 0.727, 23.826], [9.93, 2.479, 22.014], [0.906, 9.473, 23.399], [8.531, 7.706, 20.168], [8.817, 0.727, 22.304], [2.2, 0.724, 23.763], [0.491, 2.136, 18.576], [7.286, 5.964, 19.674], [2.151, 5.982, 21.813], [10.258, 7.724, 23.83], [7.402, 2.482, 21.82], [3.507, 7.755, 20.113], [10.094, 4.734, 14.123], [6.085, 4.188, 19.426], [9.81, 4.14, 18.37], [3.473, 7.696, 15.755], [5.015, 0.032, 15.539], [8.381, 9.459, 18.036], [2.958, 8.837, 17.931], [7.023, 9.451, 19.596], [7.302, 3.296, 12.847], [2.623, 5.629, 15.495], [3.279, 9.721, 14.281], [0.693, 4.002, 12.263], [3.562, 3.286, 12.106], [6.992, 4.491, 14.962], [9.276, 2.684, 11.02], [9.923, 7.88, 18.377], [6.567, 1.972, 14.531], [8.554, 4.3, 20.2], [7.099, 9.821, 15.965], [0.977, 7.524, 19.791]]}, "structure_after_r2SCAN": {"cell_angstrom": [10.5, 10.5, 29.0], "elements": "O O O O Si O O Si Si Si O O Si O O O O Si Si O O O O O Si Si O Si O O O O O Si Si Si O Si Si Si Si O O O O O O Si O O O O O O O O O O Si Si Si O O Si O O Si O O O Si O O O O O Hf O O Hf O O O O Hf O O O O O O O Hf O Hf O Hf O O Hf O O Hf Hf Hf Hf O Hf Hf O O Hf O O Hf O O O O O O Hf Hf O Hf O O O O O Hf Hf Hf O O Hf O Hf O O Hf O O O O Zr O Sm O O O O Zr Sm Sm Sm O O O O Sm O O Sm O", "tags": "101101000001100010010001011001010111111110001101100101011110111010010001211112222122122111112211122211121112211212122121211121121212222212211222111111111111111111111", "positions_angstrom": [[9.167, 4.926, 12.218], [8.428, 9.501, 7.316], [1.167, 2.202, 9.533], [9.631, 2.987, 13.918], [6.46, 1.243, 5.84], [8.343, 7.625, 12.133], [7.334, 5.438, 5.557], [0.918, 10.482, 6.354], [5.293, 10.36, 8.084], [8.407, 6.592, 6.015], [3.147, 2.494, 5.923], [5.953, 7.083, 11.152], [7.16, 8.105, 11.158], [2.041, 4.934, 5.893], [6.105, 4.55, 7.806], [6.341, 0.931, 7.432], [5.421, 10.38, 9.674], [0.314, 2.493, 8.166], [7.405, 8.448, 8.012], [1.755, 10.023, 9.908], [0.814, 1.424, 7.076], [8.409, 8.034, 5.184], [5.873, 8.886, 7.623], [4.61, 5.322, 9.896], [0.693, 5.272, 6.761], [6.306, 0.298, 10.938], [5.52, 1.391, 11.875], [3.574, 0.929, 5.968], [9.287, 2.164, 8.56], [5.292, 2.868, 9.752], [3.861, 0.274, 7.444], [1.855, 7.061, 16.437], [2.281, 0.068, 5.456], [0.469, 9.43, 9.145], [8.641, 7.98, 13.701], [10.16, 4.171, 11.193], [1.573, 6.384, 13.304], [0.778, 6.466, 9.544], [9.098, 1.414, 9.958], [5.154, 5.699, 11.382], [2.832, 8.338, 16.111], [7.872, 6.982, 7.507], [10.147, 10.115, 5.405], [5.003, 0.852, 5.17], [6.589, 9.504, 11.834], [10.532, 7.927, 9.547], [0.218, 3.897, 7.425], [4.445, 2.338, 11.041], [3.45, 1.328, 10.306], [9.927, 5.966, 5.99], [1.153, 6.205, 7.988], [3.899, 6.057, 12.387], [7.592, 0.254, 5.179], [9.018, 9.488, 13.923], [3.555, 4.084, 7.933], [7.628, 1.1, 10.515], [1.964, 6.594, 10.621], [6.05, 4.541, 11.978], [1.897, 1.025, 10.475], [6.264, 4.364, 6.175], [2.512, 6.991, 12.123], [9.822, 10.474, 9.745], [9.568, 6.788, 14.376], [4.898, 4.13, 8.847], [1.521, 1.151, 12.039], [6.743, 2.852, 5.725], [3.355, 4.049, 6.308], [10.368, 5.148, 9.92], [0.94, 9.397, 7.558], [4.732, 4.597, 5.619], [8.635, 9.6, 5.707], [7.592, 8.466, 9.63], [5.498, 9.558, 21.535], [1.768, 4.057, 14.65], [6.637, 6.111, 17.255], [2.931, 8.507, 12.298], [5.148, 2.047, 15.629], [8.267, 0.812, 23.294], [2.969, 9.556, 21.329], [1.727, 2.558, 22.917], [8.267, 7.814, 23.306], [6.764, 7.682, 19.443], [8.267, 4.307, 23.301], [5.824, 4.312, 23.343], [2.976, 2.606, 19.102], [5.824, 7.806, 23.346], [5.503, 2.56, 21.53], [9.754, 4.632, 15.823], [3.667, 0.755, 19.64], [6.829, 0.843, 19.327], [9.164, 2.695, 17.737], [1.208, 10.004, 18.273], [6.972, 2.559, 22.923], [10.746, 9.558, 21.538], [8.569, 2.834, 15.652], [9.185, 6.247, 17.585], [7.817, 2.528, 19.244], [5.825, 0.811, 23.346], [8.218, 6.067, 21.346], [6.971, 9.558, 22.927], [4.12, 5.994, 17.597], [6.546, 9.252, 17.474], [2.817, 9.438, 19.244], [1.722, 6.059, 22.919], [10.302, 0.878, 17.773], [2.971, 6.082, 19.278], [6.745, 2.791, 17.051], [4.384, 7.808, 21.814], [6.967, 6.059, 22.927], [1.863, 4.488, 19.193], [9.445, 1.046, 15.938], [9.631, 7.81, 21.828], [3.531, 1.741, 14.348], [8.217, 9.56, 21.342], [2.149, 2.656, 13.227], [5.501, 6.06, 21.527], [11.079, 4.312, 23.348], [4.176, 2.583, 17.515], [3.02, 7.812, 23.293], [4.291, 4.254, 19.608], [10.747, 6.062, 21.534], [5.392, 4.294, 17.695], [5.441, 7.724, 17.904], [9.396, 0.867, 19.619], [4.387, 4.31, 21.811], [7.368, 7.725, 14.779], [2.137, 9.574, 15.39], [2.974, 2.561, 21.329], [4.881, 4.16, 15.62], [3.02, 4.306, 23.286], [8.079, 6.042, 15.746], [4.389, 0.809, 21.812], [9.635, 4.311, 21.826], [11.08, 0.81, 23.346], [10.75, 2.562, 21.534], [1.726, 9.556, 22.918], [9.317, 7.819, 19.704], [9.637, 0.81, 21.823], [3.02, 0.806, 23.282], [1.307, 2.231, 18.043], [8.037, 6.083, 19.268], [2.971, 6.065, 21.333], [11.078, 7.807, 23.35], [8.222, 2.564, 21.34], [4.247, 7.833, 19.682], [10.537, 4.955, 13.886], [6.856, 4.344, 19.195], [10.652, 4.314, 17.89], [4.067, 7.826, 15.166], [5.345, 0.092, 15.346], [9.064, 9.632, 17.572], [3.649, 8.841, 17.473], [7.787, 9.572, 19.188], [7.598, 3.227, 12.726], [3.433, 5.656, 14.877], [3.702, 9.903, 13.866], [0.982, 3.978, 12.082], [3.621, 3.255, 12.042], [7.499, 4.549, 14.703], [9.431, 2.683, 10.99], [10.62, 8.009, 17.786], [7.023, 1.924, 14.591], [9.368, 4.435, 19.728], [7.605, 10.114, 15.551], [1.702, 7.605, 19.301]]}, "notes_on_the_results": {"known_limit": "Where our DFT code holds a lanthanide's 4f shell in the core, it uses pslibrary's PAW files with an added f projector. That projector was set by agreement with VASP, so a repeat in VASP isn't wholly independent. "}, "run_times": ["melt and quench of 2 cells with the learned potential PET-MAD, 64 runs (165 atoms): 2,221 to 6,675 s each on 4 vCPUs (AMD EPYC, Intel Xeon).", "r²SCAN relaxation in our DFT code, 128 runs (165 atoms): 161 to 1,222 s each on 16 vCPUs (AMD EPYC, Intel Xeon).", "HSE06 single point in our DFT code, 4 runs (165 atoms): 526 to 1,057 s each on 16 vCPUs (AMD EPYC, Intel Xeon)."]}